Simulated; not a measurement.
{"formula": "CoRh5Ir2", "space_group": "I4/mmm", "property": "altermagnetism and spin splitting", "method": {"name": "r²SCAN", "program": "dft", "known_error": "Its classing of a given order agreed with a second analysis for all 137 antiferromagnets in our tests, so it is as sure as the calculated order and structure."}, "notes": ["In the calculated order, spins are opposed in half of the Co–Co pairs at 3.80 Å and in all at 5.37 Å. The real crystal's pattern can be another.", "The values leave out spin–orbit coupling.", "The remaining notes are on the crystal's structure and ground state.", "r²SCAN puts the magnetic metals Cr, Fe and Co too low in energy beside many of their compounds, so one that has been made can seem unstable, most of all where that element is among its competing phases.", "r²SCAN can give a metal moments that are too large, or that the real one lacks, and can choose the wrong order."], "values": {"is_altermagnet": false, "largest_spin_moment_within_a_sphere_μB": 2.18}, "structure": {"cell": {"a": 3.797, "c": 15.084}, "sites": [["Co", "2a", 0, 0, 0], ["Rh", "2b", 0, 0, 0.5], ["Rh", "8g", 0, 0.5, 0.1238], ["Ir", "4e", 0, 0, 0.2493]], "relaxed_in": "r²SCAN", "starting_structure": "a calculated one from the Alexandria database"}, "ground_state": {"method": "r²SCAN", "program": "dft", "energy_above_hull_meV_per_atom": 38, "magnetic_order": "antiferromagnetic"}, "notes_on_the_results": {"notes": ["It isn't an altermagnet, since a translation takes one spin's atoms to the other's, which makes the two spins' bands the same at every k-point. None of the orders that were searched is one."]}}